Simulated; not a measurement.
{"formula": "Sr3WN4", "space_group": "Pmn2_1", "property": "band gap under pressure", "method": {"name": "r²SCAN, from cells of slightly less and more volume with the shape and atoms relaxed, at 0 K", "program": "dft", "known_error": "In our tests of r²SCAN on nine mostly stiff crystals without moments, the gap's dE/d ln V was on average 1.0 eV from the measured one and its dE/dP 7 meV per GPa, though a soft crystal's error per GPa can be many times that."}, "notes": ["The slopes leave out spin–orbit coupling, which can change them.", "The remaining notes are on the crystal's structure and ground state.", "The gap in r²SCAN is typically 20 to 30% too narrow, by our tests."], "caution": "Some of these results are doubtful; see the notes after them.", "values": {"gap_slope_with_pressure_meV_per_GPa": 47.2, "gap_slope_with_log_volume_eV": -3.5, "least_direct_gap_slope_with_log_volume_eV": null, "hydrostatic_bulk_modulus_GPa": 74.2}, "structure": {"cell": {"a": 7.922, "b": 6.885, "c": 5.69}, "sites": [["Sr", "2a", 0, 0.1437, 0], ["Sr", "4b", 0.2433, 0.3255, 0.4989], ["W", "2a", 0, 0.821, 0.4662], ["N", "2a", 0, 0.0878, 0.5459], ["N", "2a", 0, 0.8161, 0.142], ["N", "4b", 0.2023, 0.692, 0.5525]], "relaxed_in": "r²SCAN", "starting_structure": "a calculated one from the Open Quantum Materials Database"}, "ground_state": {"method": "r²SCAN", "program": "dft", "energy_above_hull_meV_per_atom": 49, "band_gap_eV": 2.47, "band_gap_with_spin_orbit_eV": 2.47, "magnetic_order": "none"}, "notes_on_the_results": {"notes": ["With 2% less and more volume (steps of 0.02 in ln V), and the shape and atoms relaxed, the pressure changes by +1.53 and −1.43 GPa, which is a bulk modulus of 74.2 GPa. Each 1% of volume changes a by 0.15%, b by 0.15% and c by 0.69%.", "The r²SCAN gap changes by +69 meV when squeezed and by −71 meV when stretched, so dE/d ln V is −3.50 eV and dE/dP is 47.2 meV per GPa.", "The least direct gap changes by +74 meV when squeezed and by −85 meV when stretched. Those make no single slope. The squeezed side alone gives a dE/d ln V of −3.72 eV and the stretched side −4.23, and neither counts as a result.", "The remaining notes are on the crystal's structure and ground state.", "The crystal lies 49 meV per atom above another structure of this formula, one built by analogy with a form of Sr₃MoN₄, in space group C2/c."]}, "run_times": {"this_property": ["r²SCAN relaxation in a fixed cell, 6 runs (16 atoms, 120 k-points): from 13 s (1 step) to 28 s (5 steps) on 16 vCPUs (AMD EPYC), summing to 2.2 min.", "r²SCAN single point with band energies, 3 runs (16 atoms, 36 k-points, bands at 47 k-points): 11 to 14 s each on 16 vCPUs (AMD EPYC), summing to 37 s.", "Together these used 46 vCPU-minutes."]}}